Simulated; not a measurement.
{"fragment": "H2O", "formula": "H2O", "covered_by": "acac*, 3 in the cell, or 1.8 a nm²", "abbreviations": {"acac": "acetylacetonate, C5H7O2"}, "face": "Mo(321)", "about": "Part of a network of reactions for the thermal atomic layer deposition of Mo on itself. The slab was cut from the crystal at rev-vdW-DF2's lattice (a = 3.149 Å), and is 8.2 Å thick, with its lowest 45% of atoms held. It has narrow (110) terraces, between close-packed steps. In rev-vdW-DF2's tests of this slab with Cl, CO and an adatom, a finer k-mesh than the energies' moved an energy of adsorption by up to 0.02 eV (0.9%), a wider cell (where the site was the same) by 0.010 eV (0.5%), and more held layers by 0.007 eV (0.4%), where the percentages are of those energies' mean size.", "method": "Plane-wave PAW DFT in our DFT code. rev-vdW-DF2 made the structures and vibrations, from starts that learned potentials proposed, and r²SCAN+rVV10, optB88-vdW and RPBE are single points on those structures. optB88-vdW is close kin to rev-vdW-DF2, so their agreement shows little. RPBE has no dispersion, so it binds large fragments too weakly, to the slab and to each other. A star marks what is adsorbed. Energies are electronic, with no zero-point energy unless they say so. PET-MAD ran with D3 dispersion. The slab is Mo99, with its lowest 45 atoms held, in a cell of 1.67 nm² by 27.5 Å, with a dipole correction. Its k-mesh is 2×2 shifted for structures and 2×2 shifted for energies, which are extrapolated from a Gaussian smearing of 0.2 eV. Each energy had a search for lower electronic states. rev-vdW-DF2's also tested for a magnet, and the other methods have spin only where it found one. In a bond or a structure the slab's atoms are marked (s) and the layer's (l), and z is from the slab's highest atom under the layer alone. Atoms count as bonded within 1.22 times the sum of their covalent radii plus 0.1 Å, and hollows of different stacking aren't told apart. Wavenumbers are with the slab held still, so by the reduced mass the stretch of a bond to one of its atoms is too low, by up to about half where that atom is much the lighter. The layer is held still too, so the stretch of a heavy atom's bond to one of its light atoms can be several times too low. The layer's copies are spectators, and whatever the equation names is added to them. Every structure has that same count, which stay whole on the slab but are arranged anew, and its energy is taken against the layer alone, as its own search arranged it, which needn't be the lowest way. What is added can squeeze the spectators into the rest of a small cell, which can cost more than on a wide face at this coverage. Only a metal atom that is added, bare or in a complex, may bond to spectators, and not if one of its ligands is their like. Any other bond to one counts as another species, and so as another step. Whether such a layer would form, or last at a process's temperature, isn't tested here.", "the_layer_alone_in_rev-vdW-DF2": {"copies_by_their_bonds": {"C to 1 Mo; C to 2 Mo (×2); O to 2 Mo (×2)": 2, "O to 2 Mo (×2)": 1}}, "known_errors": ["Against 9 binding energies of H, O and small molecules on Ru, Rh and Ir, derived from measurements, the mean absolute error was 0.33 eV (29% of the mean size) in rev-vdW-DF2, 0.49 (43%) in r²SCAN+rVV10, 0.33 (29%) in optB88-vdW and 0.29 (25%) in RPBE. In rev-vdW-DF2, all of them were too strong. RPBE's error is mostly that of NH₃ and two alkanes, which it binds too weakly or not at all. In rev-vdW-DF2, 7 differences between them of over 0.2 eV (0.61 on average) were 25% off, and 100% had the right sign. So rev-vdW-DF2 missed our pass mark (0.2 eV and 25%, with differences under 50% off and 85% right in sign). Trends between faces are barely tested. No measured case had a halogen, a precursor or a large ligand, or was on Mo or a compound.", "That check is of clean faces. Among spectators only two values were checked, water's binding among O on Ru and CO's barrier to burning among O on Rh (with 0.44 of a layer, against the measured 0.5), and the mean absolute error was 0.18 eV (20% of the mean size) in rev-vdW-DF2, 0.33 (37%) in r²SCAN+rVV10, 0.18 (21%) in optB88-vdW and 0.27 (30%) in RPBE. These are too few for a pass.", "A lower arrangement may exist. A fragment that is no step's reactant has seldom had such a start.", "Of 161 random states and tops on covered faces, a search twice as long from another seed found one lower by over 0.1 eV for 29 (18%), by 1.12 eV at most, and only a higher one for 25. It found one for 1 of the 2 that had none.", "In 14 random cases with no spin in the narrower cells, VASP's r²SCAN+rVV10 gave the saddles' heights over their two ends within 0.008 eV of this program's on average (1.0% of their mean size), and 0.04 eV at worst."], "search": "The learned potential PET-MAD relaxed 65 starts, and then 32 changes to the lowest. Another learned potential relaxed the lowest again. DFT relaxed 4 of the proposed structures.", "reaction": "H2O(g) → H2O*", "its_energy_eV": {"covered": {"rev-vdW-DF2": -0.83, "r²SCAN+rVV10": -0.96, "optB88-vdW": -0.74, "RPBE": 0.05, "range": "1.01 eV, 157% of their mean size (0.22 eV without RPBE)", "signs": "differ, but only by RPBE's"}, "clean": {"rev-vdW-DF2": -0.85, "r²SCAN+rVV10": -0.98, "optB88-vdW": -0.85, "RPBE": -0.47}}, "rise_from_the_clean_face_eV": {"rev-vdW-DF2": 0.02, "r²SCAN+rVV10": 0.02, "optB88-vdW": 0.11, "RPBE": 0.52, "range": "0.50 eV, 299% of their mean size (0.09 eV without RPBE)", "signs": "too near zero to tell"}, "in_rev-vdW-DF2": {"bonded": "O to 1 Mo", "bonded_on_the_clean_face": "O to 1 Mo", "bonds_to_the_slab_Å": {"O1–Mo(s)": [2.27]}, "own_bonds_Å": {"O1–H2": 0.97, "O1–H3": 1.01}, "bader_charge_e": 0.02, "bader_charges_e": {"O1": -1.17, "H2": 0.57, "H3": 0.62}, "work_function_eV": {"the_layer_alone": 3.55, "with_it": 3.74}, "wavenumbers_cm-1": "82 195 276 363 551 879 1564 2992 3648", "to_the_nearest_spectators_Å": ["H3–O(l) 1.69", "O1–H(l) 2.88", "H2–H(l) 3.13"], "structure_Å": "O1 0.00 0.00 2.10; H2 -0.75 0.48 2.49; H3 -0.26 -0.97 2.06; Mo(s) 0.48 0.52 -0.06; O(l) -0.77 -2.31 1.17; H(l) 2.84 0.13 2.53; H(l) -2.30 3.19 2.41"}, "notes": ["Some of the clean face's values are from a cell of another width."], "run_times": ["a search for a fragment's layers with the learned potential PET-MAD (225 atoms): 10,186 s on 16 vCPUs (AMD EPYC).", "anneals by molecular dynamics, and relaxations with a learned potential, and not DFT (141 atoms): 88 s on one shared H100.", "relaxations with a learned potential, and not DFT, 2 runs (141 to 144 atoms): 3 s each on one shared H100.", "rev-vdW-DF2 relaxation of a slab in our DFT code, 8 runs (141 to 144 atoms): 256 to 984 s each on 16 vCPUs (AMD EPYC, Intel Xeon).", "rev-vdW-DF2 single point on a slab in our DFT code, with a search for lower electronic states, 5 runs (141 to 144 atoms): 96 to 2,529 s each on 16 vCPUs (AMD EPYC, Intel Xeon).", "a search for a fragment's poses with the learned potential PET-MAD (102 atoms): 138 s on 16 vCPUs (AMD EPYC).", "a search for a fragment's poses among spectators with the learned potential PET-MAD (144 atoms): 678 s on 16 vCPUs (AMD EPYC).", "r²SCAN+rVV10 single point on a slab in our DFT code, with a search for lower electronic states, 2 runs (141 to 144 atoms): 298 to 347 s each on 16 vCPUs (AMD EPYC).", "optB88-vdW single point on a slab in our DFT code, with a search for lower electronic states, 2 runs (141 to 144 atoms): 167 to 267 s each on 16 vCPUs (AMD EPYC, Intel Xeon).", "RPBE single point on a slab in our DFT code, with a search for lower electronic states, 2 runs (141 to 144 atoms): 74 to 92 s each on 16 vCPUs (AMD EPYC, Intel Xeon).", "rev-vdW-DF2 force constants of an adsorbate by finite differences in our DFT code (144 atoms): 926 s on 16 vCPUs (AMD EPYC)."]}